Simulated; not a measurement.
{"formula": "CdGeAs2", "space_group": "I-42d", "property": "relaxed structure and ground state", "method": {"name": "rev-vdW-DF2", "program": "VASP 6.6.1", "in_general": "The crystal is relaxed with density functional theory in VASP, a plane-wave PAW code, using rev-vdW-DF2, a nonlocal van der Waals functional, with spin. DFT starts from a learned potential's guess (PET-MAD or PET-OMat) where that lies near the starting structure, and from the starting structure too where the guess goes far. A few collinear magnetic orders are tried wherever a moment survives, and the relaxation keeps the starting symmetry unless such an order lowers it. All this is at 0 K, for perfectly ordered crystals, without zero-point energy, spin–orbit coupling or a Hubbard U. VASP gives the energies, forces and stresses, and our own optimiser moves the atoms and the cell, with the stress corrected for the finite cutoff."}, "values": {"volume_Å3_per_atom": 25.72, "density_g_per_cm3": 5.4, "formation_energy_eV_per_atom": -0.068, "band_gap_eV": 0.0, "magnetic_order": "none"}, "structure": {"cell": {"a": 6.013, "c": 11.385}, "sites": [["Cd", "4a", 0, 0, 0], ["Ge", "4b", 0, 0, 0.5], ["As", "8d", 0.2759, 0.25, 0.125]], "relaxed_in": "rev-vdW-DF2", "starting_structure": "a calculated one from the Materials Project", "before_relaxation": {"space_group": "I-42d", "cell": {"a": 5.978, "c": 11.329}, "sites": [["Cd", "4a", 0, 0, 0], ["Ge", "4b", 0, 0, 0.5], ["As", "8d", 0.2788, 0.25, 0.125]]}}, "notes_on_the_results": {"notes": ["Relaxed CdGeAs₂: space group I-42d, 8 atoms in the primitive cell, 25.72 Å³ per atom, 5.40 g/cm³", "Neighbours: Cd has 4 As at 2.65 Å [CdAs₄ tetrahedron, angles 107 to 115°]. Ge has 4 As at 2.47 Å [GeAs₄ tetrahedron]. As has 2 Ge at 2.47 Å and 2 Cd at 2.65 Å.", "Formation energy: −0.068 eV per atom, from hcp Cd (space group P6_3/mmc), Ge (space group Fd-3m) and grey As (space group R-3m).", "Magnetism: no moments survive from a start with parallel spins.", "Band gap (rev-vdW-DF2): none, or under 0.05 eV, as the valence and conduction bands touch or nearly do. They are at most 0.02 eV apart, and the search goes no further. The density of states at the Fermi level, averaged over about 0.1 eV, is under 0.02 per eV per atom."]}, "run_times": {"this_calculation": ["VASP, rev-vdW-DF2 single point, 3 runs (8 atoms): from 35 s (3×3×3 k-mesh, spin-polarised, light settings) to 79 s (5×5×5 k-mesh) on 16 vCPUs, summing to 2.7 min.", "The learned potential PET-OMat, finite-difference Hessian to precondition DFT's relaxation (8 atoms): 12 s on 4 vCPUs (AMD EPYC).", "VASP, rev-vdW-DF2 relaxation (8 atoms, 75 k-points, 3 steps): 1.8 min on 16 vCPUs (AMD EPYC).", "VASP, rev-vdW-DF2 single point with band energies (8 atoms, 5×5×5 k-mesh, bands at 308 k-points): 3.3 min on 16 vCPUs (AMD EPYC).", "Together these used 2.1 vCPU-hours."]}}